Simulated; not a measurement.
{"material": "amorphous Si₉₀Zr₁₀ oxynitride with 76% N", "nominal_atomic_percent": {"N": 44.97, "O": 14.2, "Si": 36.75, "Zr": 4.08}, "how_its_cells_were_made": "The learned potential PET-MAD-S 1.6 cooled 6 melts of about 98 atoms (starting temperature 3500 to 4200 K) at 76 to 91 K/ps, with its pressure corrected to DFT's, to 45% of their starting temperature, and then to 300 K in a few ps. VASP, in r²SCAN+rVV10 without spin, then relaxed each glass's atoms and volume at 0 K. Springs kept the hot anions from pairing. So fast a quench leaves more disorder than a real glass has, and the composition may really crystallise or unmix.", "cell": "Number 3 of 6. One cell's values scatter about the glass's.", "atoms_in_the_cell": {"N": 44, "O": 14, "Si": 36, "Zr": 4}, "structure": {"method": "A learned potential's quench, last relaxed in r²SCAN+rVV10 by our DFT code.", "cubic_cell_side_angstrom": 10.377, "positions_angstrom": {"N": [[5.39, 1.81, 8.72], [3.73, 6.27, 2.53], [2.53, 3.78, 2.63], [6.62, 1.37, 3.49], [2.05, 0.94, 6.38], [9.96, 9.92, 6.85], [4.9, 7.64, 4.78], [7.38, 9.83, 1.63], [2.9, 1.48, 1.09], [7.45, 5.31, 0.98], [2.46, 9.11, 5.02], [5.33, 10.05, 5.09], [5.23, 7.14, 0.6], [7.56, 5.69, 5.71], [10.24, 1.8, 0.35], [7.37, 3.99, 3.34], [9.14, 5.73, 9.41], [3.67, 7.08, 8.79], [2.87, 3.57, 5.77], [5.39, 2.37, 5.89], [3.84, 9.88, 9.7], [3.97, 9.16, 2.15], [0.26, 9.65, 1.46], [6.81, 6.84, 3.07], [7.32, 3.54, 7.47], [4.56, 9.05, 7.21], [9.86, 4.74, 6.88], [3.69, 1.38, 3.94], [9.25, 1.75, 2.86], [7.36, 0.69, 7.21], [5.06, 4.93, 4.43], [9.59, 2.1, 7.88], [5.09, 3.8, 1.42], [5.31, 0.92, 0.77], [2.14, 7.47, 0.63], [7.52, 2.48, 1.04], [10.25, 7.44, 5.51], [1.03, 0.63, 8.99], [1.37, 1.13, 3.46], [2.42, 6.25, 4.9], [8.97, 10.06, 9.51], [3.49, 5.06, 10.3], [7.78, 8.83, 5.21], [6.38, 5.99, 8.66]], "O": [[9.95, 6.81, 1.33], [1.16, 7.76, 3.12], [7.71, 7.68, 0.14], [1.24, 6.17, 8.62], [2.85, 2.7, 8.43], [8.04, 7.84, 7.85], [6.47, 9.54, 9.29], [9.77, 4.14, 1.35], [1.97, 8.85, 7.86], [10.03, 5.1, 4.31], [0.67, 3.82, 9.19], [8.68, 2.62, 5.35], [9.97, 9.74, 4.13], [5.02, 4.75, 7.0]], "Si": [[1.46, 7.66, 4.7], [5.26, 1.25, 4.56], [2.65, 2.04, 2.67], [0.35, 2.24, 9.15], [6.75, 3.89, 1.68], [9.43, 8.97, 5.48], [4.57, 3.89, 5.68], [0.04, 5.13, 8.46], [2.42, 6.37, 9.69], [4.04, 6.33, 4.21], [2.37, 0.45, 4.68], [6.68, 6.75, 1.39], [8.88, 3.26, 6.85], [6.76, 5.42, 4.14], [8.0, 2.45, 3.87], [7.7, 9.38, 0.04], [6.61, 5.07, 7.18], [4.13, 8.91, 5.56], [10.33, 0.37, 2.93], [4.9, 6.23, 9.56], [7.86, 6.79, 9.03], [0.75, 7.93, 1.59], [8.93, 0.48, 7.87], [3.49, 8.74, 8.46], [1.18, 10.21, 7.48], [2.69, 2.38, 6.91], [6.35, 2.09, 7.36], [0.04, 0.14, 10.35], [9.15, 5.51, 0.75], [6.74, 1.05, 1.74], [5.34, 0.33, 9.51], [9.21, 2.59, 1.38], [9.38, 5.89, 5.6], [3.74, 7.64, 1.51], [3.71, 4.76, 1.75], [3.81, 10.38, 1.03]], "Zr": [[6.64, 9.13, 6.92], [1.55, 4.49, 4.37], [6.45, 8.88, 3.69], [4.07, 2.71, 10.17]]}}, "density": {"method": "The volume that VASP's r²SCAN+rVV10 gave after the learned potential's quench.", "known_error": "It was 4% from the measured density (root mean square) in 45 oxide glasses and dense films.", "g_per_cm3": 3.29}, "thermal_conductivity": {"method": "Calculated by the harmonic theory of Allen and Feldman, in r²SCAN+rVV10 without spin, by our plane-wave PAW DFT code. That relaxed the cell's atoms again at its volume, to 0.003 eV/Å, and found its force constants by perturbation theory, at 500 eV and Γ. They were interpolated to 4×4×4 wavevectors, with the long-ranged forces of the Born charges. A mode's diffusivity sums its couplings to the others by the heat flux, and we gave that sum's delta function a Gaussian's standard deviation of 1.8 meV, which is four spacings of the lower half of the modes. The modes have Bose–Einstein statistics, and the structure is frozen at every temperature. Anharmonicity, the long free paths of sound waves, any electrons' heat and a film's interfaces are left out.", "known_error": "It usually reads low, and it failed its check on films. For about 55 bulk oxide glasses at room temperature, it gave a median 0.8 of the measured value, and 0.65 to 1.1 for eight in ten. About a quarter of those were measured as diffusivities, which we multiplied by our own heat capacities. For 19 oxide and nitride films the median was 0.8 too, but that range was 0.5 to 1.6, and it predicted the changes between one laboratory's films no better than assuming none. In–Zn and In–Ga–Zn oxides read 0.45 to 0.75, and no oxide of Hf or Zr could be checked. Other temperatures are nearly unchecked, and the cold values can be much lower still, as Si₃N₄'s was at 100 K.", "cautions": ["Some of these results are doubtful; see the notes after them."], "at_300_k_w_per_m_k": 1.17, "along_x_y_and_z_at_300_k_w_per_m_k": [1.13, 1.22, 1.18], "by_temperature_w_per_m_k": {"100 K": 0.44, "150 K": 0.703, "200 K": 0.906, "250 K": 1.06, "300 K": 1.17, "400 K": 1.33, "500 K": 1.43, "600 K": 1.49}, "notes_on_the_results": {"cautions": ["In this cell, halving or doubling the Gaussian changes the value at 100 K by 14%."]}}, "dielectric_response": {"method": "Perturbation theory in r²SCAN+rVV10 by our DFT code, on a shifted 2×2×2 mesh, with the ions' part from the harmonic modes at Γ. One soft mode can dominate that part in a cell.", "known_error": "These weren't themselves checked against measurements. In 356 oxide cells both constants were a median 2% above those of a method in VASP, whose static constant erred by about 25% against measured oxides. That one was 1.6 to 1.8 times too high for five of nine films with much La or Zr, and only 0.4 to 0.6 of the four highest measured constants, those of Nb₂O₅, SrTa₂O₆, LaLuO₃ and a bismuth borate.", "electronic_dielectric_constant": 4.06, "static_dielectric_constant": 8.74, "mean_born_charges_e": {"N": -2.45, "O": -2.1, "Si": 3.32, "Zr": 4.4}}, "run_times": ["r²SCAN+rVV10 relaxation, perturbation theory with a field and Allen–Feldman sums in our DFT code (98 atoms): 387 s on 16 vCPUs (AMD EPYC)."]}